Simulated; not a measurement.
{"formula": "LaNi5", "space_group": "P6/mmm", "property": "relaxed structure and ground state", "method": {"name": "BLYP", "program": "dft", "in_general": "The crystal is relaxed with density functional theory in a plane-wave PAW code, using BLYP, a GGA functional, with spin. DFT starts from a learned potential's guess (PET-MAD or PET-OMat) where that lies near the starting structure, and from the starting structure too where the guess goes far. A few collinear magnetic orders are tried wherever a moment survives, and the relaxation keeps the starting symmetry unless such an order lowers it. All this is at 0 K, for perfectly ordered crystals, without zero-point energy, spin–orbit coupling, a Hubbard U or long-range dispersion forces."}, "structure": {"cell": {"a": 5.099, "c": 4.042}, "sites": [["La", "1a", 0, 0, 0], ["Ni", "2c", "1/3", "2/3", 0], ["Ni", "3g", 0.5, 0, 0.5]], "relaxed_in": "BLYP", "starting_structure": "a measured one from the Crystallography Open Database", "before_relaxation": {"space_group": "P6/mmm", "cell": {"a": 5.013, "c": 3.987}, "sites": [["La", "1a", 0, 0, 0], ["Ni", "2c", "1/3", "2/3", 0], ["Ni", "3g", 0.5, 0, 0.5]]}}, "values": {"volume_Å3_per_atom": 15.17, "density_g_per_cm3": 7.89, "formation_energy_eV_per_atom": -0.341, "band_gap_eV": 0.0, "magnetic_order": "ferromagnetic", "net_spin_moment_μB_per_formula_unit": 1.42, "largest_atomic_spin_moment_μB": 0.36}, "measured": ["Measured at an unlisted temperature: a = 5.013 Å and c = 3.987 Å (Kisi et al., Journal of Alloys and Compounds, 1992; COD 1000025). The relaxed volume is 4.9% larger."], "notes_on_the_results": {"notes": ["Relaxed LaNi₅: space group P6/mmm, 6 atoms in the primitive cell, 15.17 Å³ per atom, 7.89 g/cm³", "Neighbours: La has 18 Ni (6 at 2.94 and 12 at 3.25 Å). Ni1 has 9 Ni (6 at 2.50 and 3 at 2.94 Å) and 3 La at 2.94 Å. Ni2 has 8 Ni (4 at 2.50 and 4 at 2.55 Å) and 4 La at 3.25 Å [icosahedron].", "Formation energy: −0.341 eV per atom, from double hcp La (space group P6_3/mmc) and ferromagnetic fcc Ni (space group Fm-3m).", "Magnetism: ferromagnetic, with a net moment of 1.42 μB per formula unit (μ₀M = 0.182 T). The moments within atomic spheres, whose radii are about 0.4 of each atom's shortest bond and so grow with it, are La −0.05, Ni1 0.28, Ni2 0.36 μB. DFT often gives a metal weak moments that the real one lacks, so these may not be real.", "This is the lowest state found from eight collinear starts. On the structure relaxed from parallel spins, rougher runs with fewer k-points give the states these energies in meV per Ni: parallel, 0; no moments, +9.1. With each relaxed and with the full k-points, the best other state lies 7.5 meV per Ni higher.", "Band gap (BLYP): none, so it is a metal. The density of states at the Fermi level, averaged over about 0.1 eV, is 0.87 per eV per atom. Its spin polarisation is 51%, in favour of the minority spin."]}, "run_times": {"this_calculation": ["BLYP single point, 10 runs: from 5 s (6 atoms, 150 k-points, spin-polarised) to 32 s (6 atoms, 1,200 k-points, spin-polarised) on 4 vCPUs, summing to 2.1 min.", "BLYP single point (12 atoms, 240 k-points, spin-polarised, light settings): 9 s on 16 vCPUs (AMD EPYC).", "BLYP relaxation, 2 runs (6 atoms): 9 s (576 k-points, 7 steps) and 24 s (640 k-points, spin-polarised, 6 steps) on 4 vCPUs (AMD EPYC).", "BLYP single point, 2 runs (6 atoms, 441 k-points, spin-polarised, light settings): 14 s to 1.8 min each on 4 vCPUs.", "BLYP single point (6 atoms, 441 k-points, spin-polarised, light settings): 29 s on 16 vCPUs (Intel Xeon).", "BLYP single point with band energies (6 atoms, 1,200 k-points, bands at 209 k-points, spin-polarised): 25 s on 4 vCPUs (AMD EPYC).", "Together these used 30 vCPU-minutes."]}}